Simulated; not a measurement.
{"material": "amorphous SiO₂/largely crystalline HfO₂ with an oxide layer of 75% Gd and 25% Ge", "family": "dipole layers between amorphous silica and largely crystalline hafnia", "design": {"dopant": "Ge", "codopant": "Gd", "share": 75}, "added_cations_1e14_per_cm2": {"Gd": 5.44, "Ge": 1.81}, "method": "Learned potentials made this structure. NEP89 quenched the two films, and PET-MAD relaxed them, and then, with every mass set to 25 u, melted the middle of the stack at 5000 K, held it at 3200 K for 4.5 ps, cooled it to 1400 K in 9 ps and then to 100 K, and relaxed it. r²SCAN in VASP at 420 eV (PAW, Γ point, dipole correction) then relaxed it for up to 12 steps, towards 0.12 eV/Å. Atoms tagged 0 stayed where the potentials put them, and those tagged 2 moved as one body. A threshold shift is the vacuum step of a blank, which is the same stack with a layer of HfO₂, less this stack's. The learned potential is poor for open 4f shells, so it melted Y in place of Gd, and only the DFT relaxation tells the two apart. There Gd is trivalent, with its 4f electrons held in the core, so their levels are left out of the gap. Our DFT code has no PAW file of Eu, Gd or Yb with 4f in the core, so VASP calculated these cells. The undoped ones are our DFT code's.", "check_against_measurements": "This method missed its check: for six elements, differences between mean shifts were 0.32 V off, where 0.25 was allowed and predicting no change gives 0.44. That supports a large change's direction, and not its size. The other quantities are unchecked. Measured with Gd alone, in other stacks: about −0.35 V from a cap of unknown dose, though +0.11 V without the gate's silicon overlayer (Caraveo-Frescas et al., Applied Physics Letters, 2012). No measured shift was compared for Ge.", "limits": "There is no silicon channel, gate metal or fixed charge, and the layer was put at the interface by hand. The potentials have no explicit long-range electrostatics. PET-MAD's energies favour large dipoles more than r²SCAN's do, so it probably exaggerates differences between layers. The slab's free faces can set its gap. The melt's height is fixed by an assumed volume for each oxide, which the added thickness mostly repeats.", "note": "This is one small glass. Its step scatters from glass to glass by 0.6 to 1.2 V, depending on the layer, so only the mean of many is a prediction. A state's shares are of its weight inside VASP's PAW spheres, and another division would give other shares.", "zero_of_the_shifts": "The blank only adds HfO₂ to HfO₂, which should shift nothing, yet its vacuum step lies 0.26 ± 0.05 V from that of the stack with no layer, for an unknown cause. So the zero of these shifts is unsure by about that much, and those from the blank were mostly more negative than the measured ones.", "threshold_shift_of_all_cells_V": {"mean": -0.382, "standard_error": 0.074, "cells": 127, "mean_from_the_stack_with_no_layer": -0.122}, "r2SCAN": {"vacuum_step_hafnia_less_silica_eV": -1.242, "slab_gap_eV": 4.127, "highest_filled_state_shares": {"Si": 0.01, "O": 0.94, "Hf": 0.04, "Gd": 0.02, "Ge": 0.0}, "lowest_empty_state_shares": {"Si": 0.0, "O": 0.13, "Hf": 0.87, "Gd": 0.0, "Ge": 0.0}, "threshold_shift_V": -0.9, "largest_force_left_eV_per_angstrom": 0.132, "dopants": {"Gd": {"effective_coordination_number": 5.39, "oxygen_bond_angstrom": 2.288, "share_of_its_oxygens_on_Si": 0.41, "share_of_its_oxygens_on_Hf": 0.5}, "Ge": {"effective_coordination_number": 3.96, "oxygen_bond_angstrom": 1.763, "share_of_its_oxygens_on_Si": 0.25, "share_of_its_oxygens_on_Hf": 0.5}}, "Si_O_Si_bridges": 43, "oxygens_on_one_Si": 10, "O_O_bonds": 0}, "structure_from_the_learned_potentials": {"cell_angstrom": [10.5, 10.5, 29.0], "elements": "Si Si O O O Si O Si Si O O Si O O Si O O O O O O Si O O Si Si Si Si O O O Si O O O O Si O Si O O O O O Si O O O Si O O Si O Si O O Si O O O Si O Si O O O O O Si O Si O Hf O Hf O O O O O O O O O Hf Hf Hf Hf O O O O O O O Hf Hf Hf O O O O O Hf Hf O O O O Hf O Hf O O O Hf O Hf Hf O Hf O O Hf O O O O Hf Hf Hf O Hf O O O O O Hf O Hf O O O Gd O O O Gd Gd O O O Gd Ge O Gd Gd O O O O O O Ge", "tags": "110100111011100001001011010000100110001000000011011111000101111100111011111111111121212121222112112221222221222212122122121212212121112121111222111111111111111111111", "positions_angstrom": [[0.805, 5.287, 10.893], [5.684, 7.514, 9.382], [6.332, 1.3, 5.089], [5.644, 5.983, 13.909], [5.314, 8.679, 8.296], [4.929, 1.329, 5.943], [4.223, 1.039, 12.24], [8.452, 4.469, 10.372], [1.013, 0.39, 12.468], [9.841, 3.925, 6.816], [5.374, 2.648, 10.466], [8.563, 0.101, 12.75], [1.109, 3.743, 11.291], [1.359, 10.039, 5.336], [8.41, 9.022, 7.283], [3.289, 8.158, 5.516], [5.456, 6.79, 6.312], [9.784, 5.412, 10.276], [3.045, 9.826, 7.529], [9.927, 9.384, 6.854], [4.45, 6.593, 9.889], [8.284, 3.799, 7.278], [2.865, 2.19, 10.082], [2.194, 9.739, 12.274], [10.483, 0.13, 5.981], [1.409, 6.369, 13.759], [7.74, 1.018, 5.863], [6.879, 6.454, 7.007], [4.402, 2.863, 6.023], [0.426, 1.409, 6.851], [8.66, 7.919, 11.431], [3.821, 6.833, 6.295], [3.861, 0.31, 5.252], [6.488, 3.197, 12.76], [8.377, 4.175, 14.268], [8.003, 7.577, 6.678], [0.567, 2.962, 7.242], [3.082, 6.84, 7.773], [1.284, 2.497, 10.281], [7.867, 2.301, 6.85], [8.279, 9.181, 8.875], [9.19, 0.723, 5.11], [6.716, 6.516, 8.626], [3.444, 5.372, 5.668], [4.472, 10.071, 8.302], [1.948, 3.514, 6.668], [10.131, 10.124, 12.866], [4.407, 0.116, 9.824], [2.856, 9.693, 5.898], [0.966, 6.201, 12.198], [8.798, 3.431, 11.58], [3.345, 5.802, 8.97], [6.393, 8.347, 10.581], [8.1, 3.151, 13.064], [8.104, 3.951, 8.87], [0.556, 2.949, 8.86], [3.469, 4.04, 6.618], [1.068, 7.806, 14.365], [7.447, 10.14, 6.645], [7.656, 9.651, 13.685], [5.823, 3.87, 11.452], [0.718, 1.193, 11.076], [4.32, 5.126, 13.456], [4.486, 4.688, 11.89], [3.98, 4.497, 8.123], [5.157, 0.792, 7.476], [6.932, 4.965, 10.877], [8.043, 10.448, 11.19], [4.222, 1.508, 10.652], [7.414, 4.981, 6.582], [7.985, 8.977, 10.459], [1.964, 5.615, 9.773], [7.621, 4.363, 19.802], [7.202, 3.87, 17.901], [5.984, 2.214, 17.917], [3.502, 10.284, 14.715], [2.359, 8.663, 20.209], [9.348, 3.353, 20.317], [5.592, 6.455, 16.794], [9.712, 10.282, 16.182], [5.906, 3.161, 20.182], [0.576, 3.734, 18.334], [2.365, 9.584, 23.902], [6.078, 5.716, 19.744], [2.363, 2.9, 22.377], [2.087, 2.324, 18.27], [5.862, 8.148, 22.382], [9.572, 7.309, 18.521], [4.113, 6.745, 21.896], [5.062, 0.607, 18.705], [9.364, 9.58, 23.907], [7.612, 9.267, 22.09], [2.362, 1.523, 23.849], [9.09, 5.805, 19.75], [7.648, 1.001, 17.563], [4.115, 0.234, 23.474], [2.423, 7.638, 18.347], [0.175, 4.259, 16.302], [2.363, 6.774, 23.852], [0.613, 9.267, 22.087], [0.616, 6.746, 21.896], [0.004, 1.03, 18.596], [0.613, 4.017, 22.084], [5.863, 2.9, 22.377], [7.614, 0.233, 23.475], [2.361, 4.332, 23.903], [7.611, 6.747, 21.896], [4.032, 3.199, 18.34], [4.112, 1.496, 21.893], [7.614, 5.483, 23.476], [0.616, 1.495, 21.891], [9.363, 2.899, 22.376], [9.637, 8.598, 20.173], [5.864, 4.328, 23.906], [5.669, 8.58, 20.302], [4.113, 5.484, 23.478], [7.614, 1.495, 21.892], [5.811, 7.35, 18.607], [0.614, 5.483, 23.475], [9.364, 6.77, 23.85], [0.629, 9.962, 19.791], [4.114, 4.018, 22.089], [0.967, 6.329, 18.881], [9.363, 8.149, 22.381], [3.741, 6.207, 18.876], [4.116, 9.27, 22.086], [9.363, 1.519, 23.845], [1.957, 3.235, 16.425], [2.364, 8.15, 22.38], [4.131, 9.99, 20.079], [0.614, 0.234, 23.473], [2.325, 3.706, 20.242], [4.242, 4.512, 19.829], [9.468, 5.807, 16.937], [5.863, 9.578, 23.911], [4.176, 8.829, 18.385], [9.364, 4.33, 23.904], [2.412, 0.66, 19.635], [4.227, 10.299, 16.836], [4.893, 8.611, 13.103], [0.398, 4.718, 20.015], [5.864, 1.518, 23.844], [7.614, 4.018, 22.087], [5.86, 6.769, 23.852], [3.096, 2.156, 14.941], [0.643, 8.795, 18.108], [5.642, 9.175, 16.081], [9.602, 2.619, 16.282], [1.232, 9.659, 15.378], [7.767, 9.201, 15.881], [8.493, 1.604, 13.345], [7.706, 7.897, 17.957], [4.081, 3.889, 14.389], [7.424, 5.437, 15.839], [9.364, 1.186, 17.218], [0.868, 5.148, 14.664], [4.505, 7.518, 15.188], [7.025, 7.616, 12.871], [3.106, 6.242, 13.72], [5.034, 1.618, 16.283], [7.755, 7.311, 14.902], [2.39, 0.739, 16.879], [1.422, 1.194, 13.812], [2.802, 8.303, 16.449], [3.811, 9.954, 12.977]]}, "structure_after_r2SCAN": {"cell_angstrom": [10.5, 10.5, 29.0], "elements": "Si Si O O O Si O Si Si O O Si O O Si O O O O O O Si O O Si Si Si Si O O O Si O O O O Si O Si O O O O O Si O O O Si O O Si O Si O O Si O O O Si O Si O O O O O Si O Si O Hf O Hf O O O O O O O O O Hf Hf Hf Hf O O O O O O O Hf Hf Hf O O O O O Hf Hf O O O O Hf O Hf O O O Hf O Hf Hf O Hf O O Hf O O O O Hf Hf Hf O Hf O O O O O Hf O Hf O O O Gd O O O Gd Gd O O O Gd Ge O Gd Gd O O O O O O Ge", "tags": "110100111011100001001011010000100110001000000011011111000101111100111011111111111121212121222112112221222221222212122122121212212121112121111222111111111111111111111", "positions_angstrom": [[0.768, 5.271, 10.801], [5.669, 7.508, 9.369], [6.332, 1.3, 5.089], [5.55, 5.928, 13.824], [5.314, 8.679, 8.296], [4.929, 1.329, 5.943], [4.168, 1.012, 12.252], [8.444, 4.478, 10.353], [0.903, 0.315, 12.322], [9.841, 3.925, 6.816], [5.436, 2.546, 10.501], [8.491, 0.068, 12.718], [1.079, 3.742, 11.264], [1.359, 10.039, 5.336], [8.41, 9.022, 7.283], [3.289, 8.158, 5.516], [5.456, 6.79, 6.312], [9.763, 5.414, 10.173], [3.045, 9.826, 7.529], [9.927, 9.384, 6.854], [4.443, 6.582, 9.891], [8.284, 3.799, 7.278], [2.854, 2.184, 10.123], [2.113, 9.726, 12.041], [10.483, 0.13, 5.981], [1.327, 6.294, 13.61], [7.74, 1.018, 5.863], [6.879, 6.454, 7.007], [4.402, 2.863, 6.023], [0.426, 1.409, 6.851], [8.623, 7.89, 11.393], [3.821, 6.833, 6.295], [3.861, 0.31, 5.252], [6.567, 3.246, 12.804], [8.56, 4.126, 14.301], [8.003, 7.577, 6.678], [0.567, 2.962, 7.242], [3.082, 6.84, 7.773], [1.261, 2.484, 10.266], [7.867, 2.301, 6.85], [8.279, 9.181, 8.875], [9.19, 0.723, 5.11], [6.716, 6.516, 8.626], [3.444, 5.372, 5.668], [4.472, 10.071, 8.302], [1.948, 3.514, 6.668], [10.047, 10.026, 12.786], [4.378, 0.1, 9.826], [2.856, 9.693, 5.898], [0.852, 6.226, 12.067], [8.834, 3.473, 11.578], [3.346, 5.795, 8.962], [6.366, 8.357, 10.555], [8.19, 3.144, 13.068], [8.104, 3.951, 8.87], [0.556, 2.949, 8.86], [3.469, 4.04, 6.618], [1.117, 7.756, 14.194], [7.447, 10.14, 6.645], [7.521, 9.655, 13.623], [5.862, 3.801, 11.452], [0.603, 1.177, 10.972], [4.269, 5.01, 13.379], [4.472, 4.55, 11.829], [3.98, 4.497, 8.123], [5.157, 0.792, 7.476], [6.918, 4.938, 10.864], [7.988, 10.446, 11.156], [4.211, 1.48, 10.667], [7.414, 4.981, 6.582], [7.958, 8.968, 10.44], [1.954, 5.58, 9.721], [7.327, 4.276, 19.641], [6.909, 3.774, 17.751], [5.72, 2.1, 17.806], [3.304, 10.138, 14.597], [2.051, 8.538, 20.045], [9.034, 3.232, 20.116], [5.265, 6.398, 16.633], [9.459, 10.188, 16.091], [5.602, 3.04, 19.984], [0.257, 3.654, 18.086], [2.058, 9.466, 23.686], [5.755, 5.588, 19.56], [2.056, 2.782, 22.16], [1.752, 2.236, 18.055], [5.555, 8.03, 22.166], [9.31, 7.181, 18.356], [3.806, 6.627, 21.68], [4.795, 0.497, 18.578], [9.058, 9.462, 23.69], [7.306, 9.149, 21.873], [2.055, 1.406, 23.632], [8.803, 5.672, 19.548], [7.364, 0.86, 17.513], [3.808, 0.116, 23.257], [2.131, 7.528, 18.208], [-0.201, 4.133, 15.983], [2.056, 6.656, 23.635], [0.306, 9.149, 21.87], [0.309, 6.628, 21.679], [-0.242, 0.937, 18.473], [0.306, 3.899, 21.867], [5.556, 2.782, 22.16], [7.307, 0.115, 23.258], [2.054, 4.214, 23.686], [7.305, 6.629, 21.679], [3.724, 3.083, 18.13], [3.805, 1.378, 21.676], [7.307, 5.366, 23.259], [0.309, 1.377, 21.674], [9.057, 2.781, 22.16], [9.337, 8.48, 19.986], [5.558, 4.21, 23.689], [5.389, 8.474, 20.122], [3.806, 5.366, 23.261], [7.308, 1.377, 21.675], [5.49, 7.238, 18.462], [0.307, 5.365, 23.258], [9.057, 6.652, 23.633], [0.349, 9.838, 19.628], [3.807, 3.9, 21.872], [0.681, 6.224, 18.746], [9.057, 8.031, 22.164], [3.443, 6.088, 18.694], [3.81, 9.152, 21.869], [9.056, 1.401, 23.628], [1.592, 3.095, 16.2], [2.058, 8.032, 22.163], [3.823, 9.896, 19.912], [0.307, 0.116, 23.256], [2.014, 3.561, 20.023], [3.938, 4.38, 19.611], [9.251, 5.706, 16.764], [5.556, 9.46, 23.694], [3.874, 8.724, 18.258], [9.057, 4.212, 23.687], [2.128, 0.514, 19.433], [3.967, 10.206, 16.741], [4.746, 8.54, 12.959], [0.093, 4.571, 19.781], [5.558, 1.4, 23.627], [7.307, 3.9, 21.87], [5.554, 6.651, 23.635], [2.942, 2.092, 14.82], [0.359, 8.678, 17.948], [5.363, 9.081, 15.996], [9.254, 2.47, 16.17], [0.974, 9.62, 15.247], [7.495, 9.158, 15.846], [8.527, 1.58, 13.291], [7.412, 7.684, 17.814], [4.083, 3.801, 14.358], [7.139, 5.405, 15.755], [9.074, 1.074, 17.135], [0.744, 5.115, 14.523], [4.164, 7.489, 15.017], [6.919, 7.577, 12.807], [3.0, 6.056, 13.53], [4.821, 1.482, 16.166], [7.617, 7.274, 14.848], [2.152, 0.657, 16.714], [1.296, 1.13, 13.655], [2.522, 8.248, 16.36], [3.674, 9.894, 12.864]]}, "run_times": ["melt and quench of 2 cells with the learned potential PET-MAD, 64 runs (165 atoms): 3,140 to 6,475 s each on 4 vCPUs (AMD EPYC, Intel Xeon).", "r²SCAN relaxation in VASP, 128 runs (165 atoms): 1,196 to 7,557 s each on 16 vCPUs (AMD EPYC, Intel Xeon).", "HSE06 single point in VASP, 4 runs (165 atoms): 1,632 to 2,377 s each on 16 vCPUs (AMD EPYC)."]}